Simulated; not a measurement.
{"material": "amorphous Hf₆₀Al₃₅Ta₅ oxide", "family": "amorphous high-κ oxides", "design": {"base": "Hf", "second": "Al", "second_percent": 35, "third": "Ta", "third_percent": 5, "fourth": null, "fourth_percent": 0, "nitrogen": 0}, "nominal_atomic_percent": {"Al": 12.28, "Hf": 21.05, "O": 64.91, "Ta": 1.75}, "method": "One cell of this glass, which learned potentials quenched from the melt and DFT then relaxed. One cell's values scatter about the glass's. Springs kept the hot anions from pairing. So fast a quench leaves more disorder than a real glass has, and the composition may really crystallise or unmix. VASP then calculated the cells in r²SCAN+rVV10 at one k-point, without spin. A cell counts as relaxed if no force is over 0.15 eV/Å. A learned potential proposes how the ions follow a strain or a field, and directions in which it slides are pinned. That can leave one cell's modulus a fifth too high. The moduli are Voigt's averages, an upper bound. Neighbours are counted within 1.32 times the cation's usual distance to its three nearest anions, and their means are over the cations. The mean bond length averages each kind of bond's median. The formation energy is from the elements' crystals and molecules, whose runs had their own cutoff and k-meshes, with no correction. The electrons' responses are plain r²SCAN's. The spectrum is of independent electrons on a finer mesh, with the empty bands raised by HSE06's shift. Tauc's line is fitted where α is 30,000 to 200,000 per cm, and no gap is given where it ends well below the cells' lowest transitions. The index is at 633 nm, from ε∞ in a finite field, with that spectrum's dispersion.", "check_against_measurements": {"summary": "Against measurements on dense films and bulk glasses of oxides and oxynitrides, this method's mean error, and its root-mean-square error in a change, were: density 1% low and 5% (45 cases); Young's modulus 18% low and 21% (29 cases); index 1% high and 3% (34 cases); dielectric constant κ 3% low and 37% (76 cases); Tauc gap 13% low and 23% (31 cases, and 1 with no value). Over amorphous materials of all sorts, they were 1% high and 2% for 50 bond lengths, and 1% high and 13% for 53 coordination numbers. No formation energy or thermal conductivity was compared.", "properties": {"density": {"bar": "met", "least_change_taken_as_resolved": "12%"}, "Young's modulus": {"bar": "missed, with an error in a change of 21% (23% among films), against a bar of 11% and 64% for predicting no change", "least_change_taken_as_resolved": "26%"}, "refractive index": {"bar": "missed, with an error in a change of 4.1% among films, against a bar of 3.5% and 19% for predicting no change", "least_change_taken_as_resolved": "7%"}, "dielectric constant κ": {"bar": "missed, with an error in a change of 37% (45% among films), against a bar of 15% and 90% for predicting no change", "least_change_taken_as_resolved": "57%"}, "Tauc gap": {"bar": "missed, with an error in a change of 23%, against a bar of 9% and 39% for predicting no change", "least_change_taken_as_resolved": "26%"}, "mean bond length": {"bar": "missed, with an error in a change of 2.7% among films, against a bar of 2% and 22% for predicting no change", "least_change_taken_as_resolved": "4%"}, "mean coordination number": {"bar": "missed, with an error in a change of 13% (15% among films), against a bar of 10% and 69% for predicting no change", "least_change_taken_as_resolved": "17%"}}}, "atoms_in_the_cell": {"Al": 12, "Hf": 21, "O": 65, "Ta": 2}, "density_g_per_cm3": 7.603, "youngs_modulus_gpa": 139.337, "mean_coordination": 5.657, "mean_bond_length_angstrom": 2.01, "formation_energy_ev_per_atom": -3.525, "static_dielectric_constant": 15.803, "refractive_index": 1.971, "tauc_gap_ev": 5.383, "bulk_modulus_gpa": 115.21, "shear_modulus_gpa": 53.656, "electronic_dielectric_constant": 3.784, "hse06_gap_between_levels_at_gamma_ev": 5.323, "failures": [], "structure_from_the_learned_potential": {"cubic_cell_side_angstrom": 10.635, "positions_angstrom": {"Al": [[9.218, 1.723, 4.097], [7.507, 2.038, 1.532], [2.288, 10.334, 6.183], [4.419, 4.655, 5.308], [10.63, 8.883, 4.843], [9.742, 5.895, 6.343], [8.12, 4.607, 3.144], [6.794, 6.428, 5.67], [5.411, 4.359, 2.185], [5.042, 2.168, 10.451], [5.541, 4.166, 8.885], [8.523, 9.939, 9.368]], "Hf": [[3.452, 7.017, 7.211], [6.292, 7.41, 2.779], [6.055, 10.012, 0.319], [9.182, 9.718, 2.262], [2.539, 2.583, 7.811], [4.071, 9.71, 3.208], [8.361, 3.873, 9.402], [2.534, 6.541, 3.616], [10.111, 1.019, 7.32], [4.22, 1.73, 4.953], [2.539, 3.933, 1.704], [10.633, 1.948, 10.511], [1.325, 3.526, 4.916], [1.456, 0.887, 2.797], [10.444, 8.107, 8.033], [7.699, 9.243, 5.949], [7.688, 3.27, 6.164], [4.919, 9.999, 7.868], [9.349, 6.749, 0.748], [6.873, 7.32, 9.048], [1.325, 9.005, 0.379]], "O": [[0.615, 9.839, 6.358], [1.68, 4.334, 7.679], [3.236, 3.407, 5.899], [4.198, 7.727, 3.413], [8.768, 2.598, 0.426], [6.958, 3.565, 2.255], [6.176, 10.428, 6.452], [5.488, 5.793, 9.449], [10.513, 8.29, 1.602], [4.306, 4.631, 3.53], [9.415, 0.823, 9.248], [8.751, 1.191, 5.721], [0.217, 2.25, 3.8], [9.068, 2.844, 7.642], [4.202, 3.025, 8.931], [5.262, 5.814, 6.348], [7.38, 7.528, 7.087], [2.006, 4.348, 10.479], [6.474, 3.185, 10.053], [2.691, 10.155, 1.833], [6.93, 5.738, 3.834], [5.778, 9.35, 2.194], [4.986, 8.003, 8.201], [0.747, 9.449, 9.227], [5.535, 5.979, 1.505], [2.856, 2.347, 3.5], [1.552, 4.769, 3.263], [5.771, 7.955, 0.069], [8.054, 10.199, 0.506], [8.506, 3.335, 4.29], [0.169, 0.158, 1.062], [6.515, 7.994, 4.785], [9.985, 5.983, 8.094], [3.563, 0.884, 6.877], [8.849, 8.154, 9.561], [5.231, 0.55, 3.853], [0.556, 6.935, 10.284], [3.003, 5.96, 5.462], [8.139, 5.274, 5.977], [1.127, 1.869, 6.317], [2.98, 6.08, 1.494], [3.342, 9.016, 6.724], [5.717, 3.093, 5.46], [0.076, 4.797, 5.497], [4.736, 0.471, 9.666], [8.825, 9.205, 4.28], [9.263, 5.341, 2.074], [1.397, 2.32, 1.306], [6.769, 9.619, 8.999], [1.516, 7.122, 7.672], [8.055, 7.886, 1.906], [8.05, 5.781, 10.04], [2.722, 0.03, 4.511], [8.42, 1.028, 2.706], [0.123, 10.281, 3.604], [9.884, 7.646, 6.019], [3.213, 8.35, 0.04], [1.146, 1.645, 8.865], [10.37, 4.002, 9.774], [1.297, 7.911, 4.119], [4.383, 3.348, 1.095], [6.002, 1.263, 1.062], [3.124, 6.134, 9.142], [6.901, 4.122, 7.834], [9.024, 9.766, 7.531]], "Ta": [[4.146, 6.727, 0.075], [1.121, 5.383, 9.148]]}}, "structure_relaxed_by_dft": {"cubic_cell_side_angstrom": 10.613, "positions_angstrom": {"Al": [[9.232, 1.672, 4.1], [7.51, 2.041, 1.527], [2.202, 10.481, 6.196], [4.404, 4.66, 5.306], [10.609, 8.869, 4.829], [9.71, 5.874, 6.31], [8.126, 4.594, 3.167], [6.77, 6.425, 5.658], [5.426, 4.371, 2.214], [5.048, 2.183, 10.436], [5.562, 4.169, 8.839], [8.467, 9.924, 9.366]], "Hf": [[3.419, 7.066, 7.168], [6.269, 7.396, 2.767], [6.001, 9.999, 0.323], [9.161, 9.697, 2.244], [2.568, 2.568, 7.824], [4.035, 9.653, 3.268], [8.373, 3.883, 9.367], [2.52, 6.517, 3.605], [10.095, 0.966, 7.34], [4.252, 1.737, 4.939], [2.556, 3.931, 1.701], [0.003, 1.949, 10.501], [1.351, 3.519, 4.923], [1.471, 0.884, 2.793], [10.394, 8.08, 8.03], [7.697, 9.241, 5.923], [7.702, 3.251, 6.143], [4.88, 10.003, 7.844], [9.331, 6.733, 0.752], [6.854, 7.306, 9.018], [1.321, 8.999, 0.369]], "O": [[0.57, 9.799, 6.354], [1.608, 4.26, 7.619], [3.249, 3.395, 5.91], [4.202, 7.676, 3.469], [8.763, 2.608, 0.421], [6.969, 3.573, 2.24], [6.169, 10.407, 6.447], [5.48, 5.78, 9.429], [10.496, 8.275, 1.587], [4.279, 4.631, 3.526], [9.387, 0.809, 9.254], [8.751, 1.131, 5.717], [0.25, 2.226, 3.842], [9.082, 2.819, 7.616], [4.213, 3.048, 8.916], [5.236, 5.827, 6.341], [7.385, 7.514, 7.067], [2.052, 4.36, 10.433], [6.491, 3.162, 9.991], [2.69, 10.091, 1.851], [6.873, 5.701, 3.801], [5.694, 9.303, 2.171], [4.971, 7.995, 8.14], [0.739, 9.44, 9.188], [5.496, 5.978, 1.498], [2.871, 2.355, 3.482], [1.555, 4.736, 3.277], [5.734, 7.935, 0.039], [8.01, 10.175, 0.518], [8.503, 3.287, 4.278], [0.191, 0.16, 1.065], [6.516, 7.984, 4.765], [9.923, 5.935, 8.066], [3.637, 0.931, 6.872], [8.81, 8.142, 9.56], [5.237, 0.503, 3.871], [0.534, 6.928, 10.221], [2.964, 5.928, 5.462], [8.115, 5.263, 5.905], [1.244, 1.685, 6.315], [2.944, 6.095, 1.503], [3.241, 9.085, 6.759], [5.728, 3.113, 5.442], [0.035, 4.733, 5.484], [4.686, 0.494, 9.656], [8.807, 9.166, 4.246], [9.272, 5.343, 2.106], [1.394, 2.335, 1.318], [6.722, 9.611, 8.991], [1.475, 7.066, 7.647], [8.025, 7.874, 1.886], [8.026, 5.773, 10.043], [2.706, 0.064, 4.511], [8.424, 1.03, 2.69], [0.105, 10.283, 3.608], [9.862, 7.62, 5.993], [3.193, 8.326, 10.605], [1.146, 1.641, 8.856], [10.378, 3.992, 9.764], [1.307, 7.921, 4.089], [4.405, 3.372, 1.091], [5.997, 1.273, 1.069], [3.118, 6.12, 9.065], [6.934, 4.155, 7.8], [8.975, 9.731, 7.545]], "Ta": [[4.128, 6.7, 0.054], [1.124, 5.37, 9.084]]}}, "run_times": ["melt and quench on the learned potential PET-MAD-S 1.6 (with VASP's single points, to correct its pressure), 6 runs (99 to 100 atoms): 5,852 to 9,553 s each on 4 vCPUs (AMD EPYC).", "r²SCAN+rVV10 relaxation in VASP, 6 runs (99 to 100 atoms): 252 to 929 s each on 16 vCPUs (AMD EPYC, Intel Xeon).", "r²SCAN response to a field in VASP, 4 runs (99 to 100 atoms): 1,087 to 1,509 s each on 16 vCPUs (AMD EPYC).", "r²SCAN+rVV10 force constants in VASP, 4 runs (99 to 100 atoms): 547 to 1,237 s each on 16 vCPUs (AMD EPYC).", "r²SCAN+rVV10 elastic constants in VASP, 6 runs (99 to 100 atoms): 857 to 1,570 s each on 16 vCPUs (AMD EPYC, Intel Xeon).", "HSE06 levels in VASP, 4 runs (99 to 100 atoms): 176 to 201 s each on 16 vCPUs (AMD EPYC, Intel Xeon).", "r²SCAN optical spectrum in VASP, 4 runs (99 to 100 atoms): 513 to 966 s each on 16 vCPUs (AMD EPYC)."]}